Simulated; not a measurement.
{"formula": "C13H21BrN2O", "space_group": "P-1", "property": "spin–orbit splittings at the band edges", "method": {"name": "r²SCAN with spin–orbit coupling", "program": "dft", "known_error": "In our tests on 11 semiconductors with no atom heavier than tellurium, r²SCAN's split-off energies were typically 5% under the measured ones (in Carrier and Wei, arXiv:cond-mat/0403409), while its gaps are usually too narrow, and its spin splittings have had only one test against measurement (Sakano et al., arXiv:1205.3005)."}, "notes": ["The bands, and so the gap, were made self-consistent with spin–orbit coupling, with no atom moved.", "The crystal has an inversion, which with time reversal keeps every level twofold, so no band's spins are split.", "Coordinates of k are in the reciprocal axes of the conventional cell.", "The remaining notes are on the crystal's structure and ground state.", "In a crystal of molecules, the gap in r²SCAN+rVV10 was typically 35 to 45% narrower than by G₀W₀ in our tests."], "structure": {"cell": {"a": 8.731, "b": 8.888, "c": 9.681, "alpha": 76.81, "beta": 67.11, "gamma": 83.55}, "sites": [["C", "2i", 0.0131, 0.166, 0.3227], ["C", "2i", 0.0295, 0.8007, 0.8051], ["C", "2i", 0.0822, 0.5823, 0.1299], ["C", "2i", 0.1027, 0.8192, 0.5322], ["C", "2i", 0.1516, 0.8642, 0.0815], ["C", "2i", 0.1934, 0.7537, 0.7817], ["C", "2i", 0.2132, 0.7051, 0.0467], ["C", "2i", 0.2668, 0.7733, 0.5077], ["C", "2i", 0.2578, 0.4174, 0.4138], ["C", "2i", 0.3096, 0.7419, 0.6355], ["C", "2i", 0.3162, 0.1617, 0.566], ["C", "2i", 0.3807, 0.3212, 0.4756], ["C", "2i", 0.4355, 0.6785, 0.7988], ["H", "2i", 0.0299, 0.3874, 0.8961], ["H", "2i", 0.0303, 0.8942, 0.0736], ["H", "2i", 0.0462, 0.5711, 0.253], ["H", "2i", 0.0633, 0.1917, 0.0832], ["H", "2i", 0.0628, 0.8465, 0.4362], ["H", "2i", 0.1396, 0.127, 0.3086], ["H", "2i", 0.1389, 0.8646, 0.1981], ["H", "2i", 0.1317, 0.4707, 0.1004], ["H", "2i", 0.1479, 0.443, 0.5096], ["H", "2i", 0.2023, 0.1749, 0.6638], ["H", "2i", 0.2395, 0.9533, 0.0048], ["H", "2i", 0.2178, 0.3543, 0.3497], ["H", "2i", 0.322, 0.6718, 0.0776], ["H", "2i", 0.2903, 0.0986, 0.4933], ["H", "2i", 0.3111, 0.5265, 0.3404], ["H", "2i", 0.3569, 0.7642, 0.3949], ["H", "2i", 0.411, 0.1078, 0.1017], ["H", "2i", 0.4055, 0.0943, 0.6105], ["H", "2i", 0.4095, 0.3816, 0.549], ["H", "2i", 0.4737, 0.951, 0.1713], ["H", "2i", 0.4712, 0.3556, 0.1521], ["O", "2i", 0.4195, 0.0485, 0.1966], ["N", "2i", 0.2782, 0.7118, 0.8803], ["N", "2i", 0.4599, 0.6953, 0.6516], ["Br", "2i", 0.3904, 0.2894, 0.8862]], "relaxed_in": "r²SCAN+rVV10", "starting_structure": "a measured one from the Crystallography Open Database"}, "values": {"r²SCAN_gap_without_the_coupling_eV": 3.79, "r²SCAN_gap_with_the_coupling_eV": 3.71, "valence_top_at": "zone-boundary point k = (0.5, 0.5, 0.5)", "conduction_bottom_at": "zone-boundary point k = (0, 0.5, 0.5)", "valence_spin_splitting_meV": 0, "valence_spin_splitting_coefficient_α_eV_Å": 0, "conduction_spin_splitting_meV": 0, "conduction_spin_splitting_coefficient_α_eV_Å": 0}, "ground_state": {"method": "r²SCAN+rVV10", "program": "dft", "energy_above_hull_meV_per_atom": 110, "magnetic_order": "none"}, "notes_on_the_results": {"notes": ["Without the coupling, neither edge is a threefold level that lies clear of the other bands, so no split-off energy is given.", "The remaining notes are on the crystal's structure and ground state.", "Its volume ends 6% smaller than in the measured structure from which it began. The calculation leaves out thermal and zero-point expansion."]}, "run_times": {"this_property": ["r²SCAN single point, 2 runs (76 atoms): 12 s (18 k-points) and 33 s (75 k-points) on 16 vCPUs (Intel Xeon).", "r²SCAN single point with band energies, 2 runs (76 atoms, 18 k-points): 40 s (bands at 45 k-points) and 75 s (bands at 78 k-points) on 16 vCPUs (Intel Xeon).", "r²SCAN+SOC single point with band energies (76 atoms, 18 k-points, with a search for the band edges over many further k-points): 48 s on 16 vCPUs (Intel Xeon).", "Together these used 55 vCPU-minutes."]}}